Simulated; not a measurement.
{"formula": "Sc5Ni2Au", "space_group": "I4/mcm", "property": "plasma frequency and Fermi velocity", "method": {"name": "r²SCAN", "program": "The DFT code and BoltzTraP2 26.3.1", "known_error": "In our tests on 28 metals, its plasma frequencies missed the measured ones by 13% in the median and were mostly too high, most of all in the magnets Fe and FeSn, at 1.7 and 2.6 times the measured."}, "notes": ["BoltzTraP2 interpolated the bands from 452 irreducible k-points. The sums over the Fermi surface are at 300 K, without spin–orbit coupling. The plasma frequency is Drude's, unscreened. All electrons are taken to have one mean free path λ, which isn't calculated. Correlations that make electrons heavier are left out.", "These are the figures of the magnetic order that is given, and can change much with that order."], "caution": "The crystal's structure or ground state is in some doubt; see the notes after the results.", "structure": {"cell": {"a": 7.139, "c": 11.95}, "sites": [["Sc", "4c", 0, 0, 0], ["Sc", "16l", 0.161, 0.661, 0.1391], ["Ni", "8h", 0.3713, 0.8713, 0], ["Au", "4a", 0, 0, 0.25]], "relaxed_in": "r²SCAN", "starting_structure": "a calculated one from the Alexandria database"}, "values": {"plasma_frequency_eV": 1.87, "rms_fermi_velocity_1e5_m_per_s": 1.67, "resistivity_times_mean_free_path_1e-16_ohm_m2": 26.3, "lowest_plasma_frequency_eV": 1.72, "highest_plasma_frequency_eV": 2.15, "resistivity_times_mean_free_path_along_best_axis_1e-16_ohm_m2": 21.1, "resistivity_times_mean_free_path_along_worst_axis_1e-16_ohm_m2": 30.0, "spin_polarisation_of_current_percent": -3}, "ground_state": {"method": "r²SCAN", "program": "dft", "energy_above_hull_meV_per_atom": 24, "magnetic_order": "ferromagnetic"}, "notes_on_the_results": {"notes": ["The plasma frequency is 1.72 eV in the ab plane and 2.15 along c, with a root mean square of 1.87.", "The resistivity times λ is 30.0 × 10⁻¹⁶ Ω m² in the ab plane and 21.1 along c, with a harmonic mean of 26.3.", "The mean plasma frequency is 1.30 eV for the majority spin and 1.34 eV for the minority spin, which add in squares. In these sums the two spins have 0.49 and 0.41 states per eV and atom, with root-mean-square velocities of 1.58 and 1.78 × 10⁵ m/s. With one relaxation time, the current's spin polarisation is 3%, in favour of the minority spin.", "The remaining notes are on the crystal's structure and ground state.", "DFT often gives a metal weak moments that the real one lacks, so this one's may not be real."]}, "run_times": {"this_property": ["r²SCAN single point with band energies, 8 runs (16 atoms, 8×8×8 k-mesh, spin-polarised): from 50 s (bands at 30 k-points) to 1.9 min (bands at 75 k-points) on 16 vCPUs, summing to 11 min.", "BoltzTraP2, band interpolation and Boltzmann transport, 4 runs (16 atoms): from 6 s (24 bands, 75 irreducible k-points) to 14 s (24 bands, 452 irreducible k-points) on 4 vCPUs (AMD EPYC), summing to 41 s.", "Together these used 2.9 vCPU-hours."]}}